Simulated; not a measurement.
{"formula": "MnS2", "space_group": "P-3m1", "property": "lattice thermal conductivity", "of": {"temperature_K": 600}, "method": {"name": "the phonons' Boltzmann equation with three-phonon, four-phonon and isotope scattering but none by spins, and wave-like tunnelling between branches, on forces from r²SCAN+rVV10", "program": "The DFT code, phono3py 4.13 and FourPhonon 1.3, with our own scripts for the force constants", "known_error": "In our test of r²SCAN+rVV10 near 300 K on 14 crystals of layers or chains, and none of molecules, it was typically a factor of 1.4 from the measured value, and mostly too high. None of those was a metal or a magnet, or held hydrogen."}, "notes": ["The conductivity is a mean over directions, for the perfect lattice as it is at 0 K, whether or not that survives to this temperature.", "Across weak bonds the value is the least sure: in three layered crystals, other random supercells moved it by 11 to 24%, and the ratio of the best direction to the worst by up to 37%.", "The strongest bonds set the cubic forces' share, which says little of a loosely held atom.", "The carriers' medians are weighted by the heat that each mode carries, and that of the free path needn't be the product of the other two. These medians follow whichever modes still carry the heat, so more scattering can raise them.", "The carriers' speed along a direction is only its part that way, and the figures that name no direction are of the mean.", "Branches are counted from the lowest at each wavevector.", "The phonons' mesh has 5,733 wavevectors, and a listed mode's share of the heat is that of all its equivalent wavevectors together. The modes nearest Γ also stand for the longer waves that the mesh misses, so their shares, and those of the lowest frequencies, depend on the mesh. The four-phonon rates are sampled at random, so the lifetime and share of a mode that is scattered mostly that way can be far off.", "The grains' walls are taken to scatter every phonon. The values by axis within one grain include tunnelling.", "The heat capacity and the diffusivity too are the vibrations' alone.", "Wavevectors q are in the reciprocal axes of the conventional cell.", "The remaining notes are on the crystal's structure and ground state.", "A non-collinear magnetic order, of which none was calculated, may be lower.", "Without a U, the gap in r²SCAN+rVV10 of a compound with moments on an open d shell can be several times too narrow.", "r²SCAN+rVV10 can choose the wrong magnetic order, or give one to a crystal that really has none."], "caution": "Some of these results are doubtful; see the notes after them.", "structure": {"cell": {"a": 3.334, "c": 5.682}, "sites": [["Mn", "1a", 0, 0, 0], ["S", "2d", "1/3", "2/3", 0.2323]], "relaxed_in": "r²SCAN+rVV10", "starting_structure": "a calculated one from the Open Quantum Materials Database"}, "values": {"conductivity_W_per_m_K": 17, "conductivity_by_axis_W_per_m_K": {"a": 25, "b": 25, "c": 1.5}, "isotopically_pure_conductivity_W_per_m_K": 17, "conductivity_in_100_nm_grains_W_per_m_K": 12, "conductivity_by_axis_within_one_100_nm_grain_W_per_m_K": {"a": 18, "b": 18, "c": 1.0}, "frequency_below_which_heat_is_carried_in_100_nm_grains_cm-1": {"50%": 113, "90%": 183}, "percent_of_heat_by_the_lowest_three_branches_in_100_nm_grains": 93, "lattice_thermal_diffusivity_mm2_per_s": 7.7, "isochoric_heat_capacity_MJ_per_m3_K": 2.2, "heat_carriers": {"median_free_path_nm": 30, "median_speed_km_per_s": 3.2, "median_lifetime_ps": 7.4, "percent_of_heat_capacity_that_carries_half_the_heat": 5.6}, "heat_carriers_along_the_best_direction": {"median_speed_km_per_s": 2.8, "median_lifetime_ps": 7.4, "percent_of_heat_capacity_that_carries_half_the_heat": 3.6}, "heat_carriers_along_the_worst_direction": {"median_speed_km_per_s": 0.92, "median_lifetime_ps": 9.3, "percent_of_heat_capacity_that_carries_half_the_heat": 0.9}, "frequency_below_which_heat_is_carried_cm-1": {"50%": 104, "90%": 173}, "percent_of_heat_by_frequency_cm-1": {"0 to 50": 16, "50 to 100": 30, "100 to 150": 37, "150 to 200": 11, "200 to 250": 1, "250 to 300": 2, "over 300": 3}, "percent_of_heat_by_branch": {"1": 25, "2": 33, "3": 36, "4": 0, "5": 1, "6": 1, "7 to 9": 3}, "modes_that_carry_the_most_heat": [{"branch": 2, "at": "q = (1/21, 0, 0)", "equivalent_wavevectors": 6, "frequency_cm-1": 22, "speed_km_per_s": 4.0, "lifetime_ps": 84, "percent_of_heat": 1.5}, {"branch": 3, "at": "q = (1/21, 0, 0)", "equivalent_wavevectors": 6, "frequency_cm-1": 30, "speed_km_per_s": 5.3, "lifetime_ps": 46, "percent_of_heat": 1.5}, {"branch": 3, "at": "q = (1/21, 0, 1/13)", "equivalent_wavevectors": 6, "frequency_cm-1": 31, "speed_km_per_s": 5.4, "lifetime_ps": 47, "percent_of_heat": 1.2}, {"branch": 2, "at": "q = (0, 1/21, 1/13)", "equivalent_wavevectors": 6, "frequency_cm-1": 23, "speed_km_per_s": 3.7, "lifetime_ps": 99, "percent_of_heat": 1.2}, {"branch": 3, "at": "q = (0, 1/21, 1/13)", "equivalent_wavevectors": 6, "frequency_cm-1": 30, "speed_km_per_s": 5.3, "lifetime_ps": 30, "percent_of_heat": 0.8}, {"branch": 3, "at": "q = (1/21, 0, 2/13)", "equivalent_wavevectors": 6, "frequency_cm-1": 35, "speed_km_per_s": 5.5, "lifetime_ps": 34, "percent_of_heat": 0.7}, {"branch": 3, "at": "q = (1/21, 1/21, 1/13)", "equivalent_wavevectors": 12, "frequency_cm-1": 52, "speed_km_per_s": 5.2, "lifetime_ps": 16, "percent_of_heat": 0.6}, {"branch": 2, "at": "q = (1/21, 0, 1/13)", "equivalent_wavevectors": 6, "frequency_cm-1": 23, "speed_km_per_s": 4.0, "lifetime_ps": 38, "percent_of_heat": 0.6}], "heat_capacity_weighted_anharmonic_linewidth_percent_of_frequency": 0.96, "cubic_forces_at_classical_thermal_displacements_percent_of_harmonic": 23, "four_phonon_percent_of_heat_carrying_phonons_scattering": 18, "tunnelling_percent_of_conductivity": 0}, "ground_state": {"method": "r²SCAN+rVV10", "program": "dft", "energy_above_hull_meV_per_atom": 0, "magnetic_order": "antiferromagnetic", "kind_of_order_is_decided_in_this_method": false}, "notes_on_the_results": {"notes": ["The force constants were fitted to the forces in 48 randomly displaced supercells, without the long-range forces of Born charges, which couldn't be calculated.", "The forces are those of the antiferromagnetic state that was calculated, at 0 K. Its spins then have less symmetry than the crystal, so the fit averages the force constants over their domains, and misses the harmonic forces by 7.1%. Heat that the spins carry is left out, and so is their scattering of phonons. That scattering would lower the lattice's part, above all where the spins are disordered. In our test at 300 K, MnF₂, MnO and MnTe, and NiO and Fe₂O₃ with a U, came out at 0.7 to 1.4 times their measured conductivities, but Cr₂O₃ at 3.4 times.", "The conductivity would be 33% higher without four-phonon scattering, and 20% lower in the relaxation-time approximation.", "Our own correction for the longest sound waves, which phono3py's mesh samples poorly, gives 3% of the conductivity.", "By the fitted force constants, the lowest optical mode at Γ is 262 cm⁻¹, moving the atoms mostly perpendicular to c, with 100% of its kinetic energy on S; and the lowest mode of the waves that double the cell, at A, is 31 cm⁻¹, moving the atoms mostly perpendicular to c, with 52% of its kinetic energy on S and 48% on Mn. Under 40 cm⁻¹ the fit can be off by tens of cm⁻¹, and can hide a weak instability. A mode can be low because its atoms are heavy, so these shares needn't show which atom is held most loosely.", "A separate calculation of its harmonic spectrum, by frozen waves, found no imaginary mode at its own wavevectors.", "The remaining notes are on the crystal's structure and ground state.", "In its magnetic order, a distortion strains the crystal by up to 0.5% and shifts atoms by up to 0.02 Å, which is averaged out in the structure that is given."]}, "run_times": {"this_property": ["Drawing of randomly displaced supercells: 1 s on 4 vCPUs (Intel Xeon).", "r²SCAN+rVV10 single point, 52 runs (spin-polarised): from 8 s (36 atoms, 2×2×2 k-mesh) to 64 s (36 atoms, 3×3×3 k-mesh) on 16 vCPUs, summing to 19 min.", "PBEsol+U single point, 12 runs (12 atoms, spin-polarised): from 4 s (24 k-points, light settings) to 20 s (40 k-points) on 4 vCPUs (Intel Xeon), summing to 2.1 min.", "PBEsol+U search for the lowest filling of the orbitals, 2 runs (12 atoms, 12 k-points, spin-polarised, light settings): 5 to 14 s each on 4 vCPUs (Intel Xeon).", "PBEsol+U relaxation, 3 runs (12 atoms, spin-polarised): from 19 s (84 k-points, 12 steps) to 93 s (400 k-points, 6 steps) on 16 vCPUs (Intel Xeon), summing to 2.9 min.", "PBEsol+U single point with band energies (12 atoms, 400 k-points, bands at 295 k-points, spin-polarised): 21 s on 16 vCPUs (AMD EPYC).", "phono3py and FourPhonon, phonon Boltzmann transport with three-phonon scattering and randomly sampled four-phonon processes, after a fit of force constants to given forces (3 atoms, 5,733 three-phonon q-points): 6.6 min on 16 vCPUs (AMD EPYC).", "Together these used 7.8 vCPU-hours."]}}